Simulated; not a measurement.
{"formula": "WS2", "space_group": "P-6m2", "property": "refractive index and optical absorption", "method": {"name": "r²SCAN with spin–orbit coupling, by independent particles, with the shift that would give HSE06's gap without the coupling, and without excitons, local fields or phonons", "program": "dft", "known_error": "In our tests it missed 15 measured gaps of compounds of Tl, Pb or Bi by 0.4 eV on average, mostly too low, and eight refractive indices were 4% too high."}, "notes": ["Each transition is smeared by 0.1 eV, which limits how well an onset is placed.", "Local fields would lower the index and the absorption most for light polarised perpendicular to its layers. In our tests on four layered semiconductors, that index less the one within the layers was 0.2 to 0.6 too high, so a large birefringence may be half the real one, and a small one many times too small or of the wrong sign.", "The onsets share the error of HSE06's gap. In our tests on 150 semiconductors to which it gave 1 to 4 eV, HSE06 missed the measured gap by 0.3 eV on average, and was up to about 1 eV too narrow in ionic ones.", "The remaining notes are on the crystal's structure and ground state.", "The gap in r²SCAN+rVV10 is typically 20 to 30% too narrow, by our tests.", "With spin–orbit coupling a gap in r²SCAN+rVV10 is usually too narrow, so it needn't be nearer the real one than the gap without."], "caution": "Some of these results are doubtful; see the notes after them.", "structure": {"cell": {"a": 3.168, "c": 6.833}, "sites": [["W", "1a", 0, 0, 0], ["S", "2h", "1/3", "2/3", 0.2288]], "relaxed_in": "r²SCAN+rVV10", "starting_structure": "a calculated one from the Alexandria database"}, "values": {"refractive_index_at_long_wavelengths": 3.13, "electronic_permittivity": 9.81, "refractive_index_at_589_nm": 3.75, "refractive_index_at_589_nm_by_polarisation": {"across c": 4.17, "along c": 2.75}, "birefringence_at_long_wavelengths": 0.745, "birefringence_at_589_nm": 1.422, "abbe_number": null, "onset_of_direct_absorption_at_1_per_μm_eV": 2.03, "onset_above_band_gap_eV": 0.23, "onset_of_direct_absorption_at_10_per_μm_eV": 2.53, "direct_absorption_at_589_nm_per_μm": 3.3, "efficiency_of_an_ideal_solar_cell_0.5_μm_thick_by_direct_absorption_percent": 18.8}, "measured": ["Measured on WS2 (3R, R3m): electronic permittivity 6.8 (along c, 77 K, derived from reflectance at 0.83 um, liquid-nitrogen temperature).", "Measured on WS2 (P63/mmc): refractive index 3.75 (at 1550 nm, in the basal plane, spectroscopic ellipsometry).", "Measured on WS2 (layered, uniaxial, P63/mmc): refractive index 2.44 (at 1550 nm, along c, spectroscopic ellipsometry).", "Measured on WS2 (P63/mmc): size of the birefringence 1.31 (roughly, optically negative, for light of 1,550 nm, by spectroscopic ellipsometry, on exfoliated multilayer flakes)."], "ground_state": {"method": "r²SCAN+rVV10", "program": "dft", "energy_above_hull_meV_per_atom": 24, "magnetic_order": "none"}, "notes_on_the_results": {"notes": ["Every transition is moved up by 0.36 eV, which without the coupling would make the least direct gap 2.31 eV, as in HSE06. The coupling narrows r²SCAN's least direct gap by 0.28 eV, to 1.67 eV, which the shift makes 2.03 eV. It narrows r²SCAN's band gap by 0.15 eV, and the same change turns the 1.95 eV in HSE06 into 1.81 eV.", "The absorption at 589 nm is rough: near that height above the edge, a sum on this k-mesh without the coupling is up to 20% off the converged absorption. The absorption that is given below without the coupling is the converged one.", "Some polarisation reaches 1 per μm at 2.03 eV, and at 2.95 eV all of them do, a spread of 0.92 eV. By axis, it is first reached at 2.03 eV across c and 2.95 eV along c.", "Up to 9 eV, the mean ε₂, smoothed, has peaks of 13 at 3.3 eV and 11 at 6.9 eV.", "Light of 589 nm lies above the direct gap, so the index there is the real part of a complex one, which we haven't tested and which can change fast with the wavelength. The mean index rises by 0.3477 from 656 to 486 nm, for an Abbe number of 7.9, which doesn't count, since the crystal absorbs at or near those wavelengths.", "Sunlight (AM1.5G) offers 19.5 mA/cm² above the band gap of 1.81 eV, of which a film 500 nm thick on a mirror, with no reflection at its front, absorbs 13.6 by direct transitions. With only the radiative loss of a perfect absorber with that gap, a film's efficiency would be 18.8%.", "Without the coupling, by the same functional and shift, absorption would reach 1 per μm at 2.31 eV, which is 0.36 eV above its band gap of 1.95 eV; the spread between polarisations would be 0.76 eV; the index at 589 nm would be 3.63; a film's efficiency would be 13.3%.", "The remaining notes are on the crystal's structure and ground state.", "The crystal lies 24 meV per atom above another structure of this formula, a measured one (COD 9012191) in space group P6_3/mmc."]}, "run_times": {"this_property": ["r²SCAN single point, 2 runs (3 atoms): 5 s (196 k-points) and 7 s (864 k-points) on 4 vCPUs (AMD EPYC).", "r²SCAN single point with band energies, 2 runs (3 atoms, 196 k-points): 5 s (bands at 13 k-points) and 8 s (bands at 105 k-points) on 4 vCPUs (AMD EPYC).", "HSE06 single point with band energies (3 atoms, 324 k-points, bands at 2 k-points): 14 s on 16 vCPUs (AMD EPYC).", "r²SCAN+SOC single point with band energies (3 atoms, 196 k-points, with a search for the band edges over many further k-points): 8 s on 4 vCPUs (AMD EPYC).", "r²SCAN+SOC single point with independent-particle optics (3 atoms, 324 k-points, 69,984-point k-mesh for the optics, 36 empty bands): 6.5 min on 16 vCPUs (AMD EPYC).", "r²SCAN single point with independent-particle optics (3 atoms, 324 k-points, 69,984-point k-mesh for the optics, 18 empty bands): 67 s on 16 vCPUs (AMD EPYC).", "r²SCAN single point with independent-particle optics (3 atoms, 324 k-points, 18 empty bands): 26 s on 4 vCPUs (AMD EPYC).", "Together these used 2.2 vCPU-hours."]}}